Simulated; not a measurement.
{"formula": "KLiMnSe2", "space_group": "I-4m2", "property": "orbital make-up of the electronic states", "method": {"name": "r²SCAN, with Löwdin's projections of the states", "program": "our DFT code", "known_error": "In our tests on 61 crystals, our DFT code and VASP agreed within 0.05 eV on a centre and 1 point on a share nine times in ten, but another choice of orbitals often changes a share by 10 to 60% of itself, and typically moves a centre by 0.1 eV, or by 0.3 for an early metal's d and 0.7 for a metal's p."}, "notes": ["Our DFT code projects the states on free atoms' orbitals, made orthogonal by Löwdin's method, and our own script averages over energy, so counts and shares are approximate.", "A shell's centre is the mean energy of the middle 80% of its filled states, over all its element's atoms, and its marks are the means around their 10% and 90% points. Its count includes its share of the bonds, so a formally empty shell has one too.", "Energies are from the valence-band top, and states are counted down to −12 eV, or −17 for K 3p and Se 4p. A shell may have gaps between its marks, so its centre is a mean and needn't be a level. Weight in a distant band can pull a mark far out, and the centre too.", "The shares of the highest filled and the lowest empty state are means over any states that are degenerate with them. Those within 0.3 eV can differ, since a flatter band nearby can outweigh that state.", "The rest of the states lies in shells that aren't named, such as most elements' outer s, or in no orbital, as between the atoms. At the lowest empty state it is so large that the named shells are a poor description. Most metals' empty p shells aren't projected on, so their neighbours' counts and shares take in part of that weight.", "These states are calculated without spin–orbit coupling, which would split Se 4p.", "The remaining notes are on the crystal's structure and ground state.", "r²SCAN can choose the wrong magnetic order, or give one to a crystal that really has none."], "caution": "The crystal's structure or ground state is in some doubt; see the notes after the results.", "structure": {"cell": {"a": 4.188, "c": 13.765}, "sites": [["K", "2a", 0, 0, 0], ["Li", "2c", 0, 0.5, 0.25], ["Mn", "2d", 0, 0.5, 0.75], ["Se", "4e", 0, 0, 0.3547]], "relaxed_in": "r²SCAN", "starting_structure": "a calculated one, made by putting other elements into a structure from the Materials Project or the Crystallography Open Database and relaxing it with the learned potential PET-OMat"}, "values": {"filled_shells": {"K 3p": {"electrons_per_atom": 6.0, "centre_eV": -14.01, "lower_mark_eV": -14.1, "upper_mark_eV": -14.0}, "Mn 3d": {"electrons_per_atom": 5.4, "centre_eV": -2.57, "lower_mark_eV": -3.5, "upper_mark_eV": -0.8}, "Se 4p": {"electrons_per_atom": 5.2, "centre_eV": -2.19, "lower_mark_eV": -3.7, "upper_mark_eV": -0.7}}, "shares_within_0.3_eV_of_the_valence_band_top_percent": {"Se 4p": 72, "Mn 3d": 25, "the rest": 3}, "shares_within_0.3_eV_of_the_conduction_band_bottom_percent": {"Mn 3d": 68, "Se 4p": 2, "the rest": 30}, "shares_of_the_highest_filled_state_percent": {"Se 4p": 78, "Mn 3d": 20, "the rest": 2}, "shares_of_the_lowest_empty_state_percent": {"Mn 3d": 49, "Se 4p": 1, "the rest": 50}}, "ground_state": {"method": "r²SCAN", "program": "our DFT code", "energy_above_hull_meV_per_atom": 0, "magnetic_order": "antiferromagnetic"}, "notes_on_the_results": {"notes": ["The highest energy at which K 3p holds most of the states is −13.93 eV, and the next band begins 1.10 eV above that.", "The remaining notes are on the crystal's structure and ground state.", "Without a U, the gap in r²SCAN of a compound with moments on an open d shell can be several times too narrow."]}, "run_times": {"this_property": ["Our DFT code, r²SCAN single point with density of states (10 atoms, 5×5×5 k-mesh, 10×10×10 k-mesh for the density of states, spin-polarised): 2.0 min on 16 vCPUs (Intel Xeon)."]}}